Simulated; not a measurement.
{"formula": "La4BiPSe2", "space_group": "P2/m", "property": "Bader charges", "method": {"name": "r²SCAN+rVV10, with Bader's analysis of the density", "program": "our DFT code", "known_error": "In our tests on over 100 crystals, our DFT code's and VASP's mean charges of an element differed by 0.01 e in the median, and by about 0.3 e at most, in perchlorates, where our DFT code's match a calculation with all the electrons."}, "notes": ["Sites are numbered by element in the order of the structure's list, and are given only where an element's atoms differ by 0.05 e or more.", "A Bader charge is not an oxidation state: in a salt it's usually smaller, and in an alloy it also counts how the atoms share the space.", "Our own script averages the atoms' charges, and gives any maximum of the density on a bond between two like atoms of a non-metal or metalloid to those atoms.", "Electrons between the atoms, as in an electride, count as an atom's unless the density has a maximum there.", "The values leave out spin–orbit coupling."], "values": {"mean_charges_e": {"La": 1.59, "Bi": -1.58, "P": -1.87, "Se": -1.46}, "charges_of_unlike_sites_e": {"La1": 1.62, "La2": 1.56, "Se1": -1.43, "Se2": -1.49}, "mean_basin_volumes_Å3": {"La": 23.7, "Bi": 42.4, "P": 34.2, "Se": 34.5}}, "structure": {"cell": {"a": 7.569, "b": 4.389, "c": 7.672, "beta": 109.41}, "sites": [["La", "2m", 0.2432, 0, 0.7329], ["La", "2n", 0.2546, 0.5, 0.2677], ["Bi", "1a", 0, 0, 0], ["P", "1f", 0, 0.5, 0.5], ["Se", "1e", 0.5, 0.5, 0], ["Se", "1g", 0.5, 0, 0.5]], "relaxed_in": "r²SCAN+rVV10", "starting_structure": "a calculated one from the Alexandria database"}, "ground_state": {"method": "r²SCAN+rVV10", "program": "our DFT code", "energy_above_hull_meV_per_atom": 53, "magnetic_order": "none"}, "run_times": {"this_property": ["Our DFT code, r²SCAN+rVV10 single point with Bader charges (8 atoms, 384 k-points): 20 s on 16 vCPUs (Intel Xeon)."]}}